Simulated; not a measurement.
{"formula": "K2CeSi3O9", "space_group": "P6_3/m", "property": "refractive index and optical absorption", "method": {"name": "r²SCAN by independent particles, moved to HSE06's gap, without excitons, local fields, phonons or spin–orbit coupling", "program": "dft", "known_error": "In our tests on 54 crystals with direct gaps over 1.2 eV, it missed the refractive index measured below the gap by 3% on average, while Abbe numbers were about a quarter too high, and absorption near the edge was often only half the measured."}, "notes": ["r²SCAN misplaces the f levels of Ce, so the transitions from or to them are unreliable.", "The onsets share the error of HSE06's gap. In our three tests on gaps that end in an empty f level, HSE06 without spin–orbit coupling lay 0 to 1.1 eV above the measured optical gap.", "The remaining notes are on the crystal's structure and ground state.", "The gap in r²SCAN is typically 20 to 30% too narrow, by our tests."], "caution": "Some of these results are doubtful; see the notes after them.", "structure": {"cell": {"a": 7.074, "c": 10.53}, "sites": [["K", "4f", "1/3", "2/3", 0.0517], ["Ce", "2b", 0, 0, 0], ["Si", "6h", 0.3955, 0.1202, 0.25], ["O", "6h", 0.481, 0.3833, 0.25], ["O", "12i", 0.0106, 0.7435, 0.6204]], "relaxed_in": "r²SCAN", "starting_structure": "a guess, made by putting other elements into another crystal's structure, and relaxing or resizing it with learned potentials"}, "values": {"refractive_index_at_long_wavelengths": 1.65, "electronic_permittivity": 2.72, "refractive_index_at_589_nm": 1.68, "refractive_index_at_589_nm_by_polarisation": {"across c": 1.66, "along c": 1.7}, "birefringence_at_long_wavelengths": 0.033, "birefringence_at_589_nm": 0.039, "abbe_number": 32, "onset_of_direct_absorption_at_1_per_μm_eV": 4.29, "onset_above_band_gap_eV": 0.22, "onset_of_direct_absorption_at_10_per_μm_eV": 4.4, "direct_absorption_at_589_nm_per_μm": 0, "efficiency_of_an_ideal_solar_cell_0.5_μm_thick_by_direct_absorption_percent": 0.0}, "ground_state": {"method": "r²SCAN", "program": "dft", "energy_above_hull_meV_per_atom": 0, "magnetic_order": "none"}, "notes_on_the_results": {"notes": ["Every transition is moved up by 1.69 eV, which makes the least direct gap 4.07 eV, as in HSE06. That is also its band gap.", "The transition across r²SCAN's least direct gap, at M, is forbidden or nearly so: its Kane energy 2|p|²/m is under 0.01 eV. No transition at that point up to 3.0 eV higher has a mean Kane energy of 1 eV.", "The polarisations' onsets lie close together: their spread, from where one reaches 1 per μm to where all do, is 0.08 eV.", "Up to 11 eV, the mean ε₂, smoothed by 0.1 eV, has peaks of 1.4 at 4.9 eV, 1.1 at 5.8 eV, 0.99 at 6.8 eV and 2.1 at 10.3 eV.", "Spin–orbit coupling, which is left out, narrows the band gap by 0.07 eV, and may move the onsets by as much."]}, "run_times": {"this_property": ["HSE06 single point with band energies (30 atoms, 48 k-points, bands at 4 k-points): 6.8 min on 16 vCPUs (Intel Xeon).", "r²SCAN single point with independent-particle optics (30 atoms, 48 k-points, 215 bands, k·p interpolation between the k-points): 65 s on 4 vCPUs (Intel Xeon).", "r²SCAN single point with independent-particle optics (30 atoms, 48 k-points, 1 k-point for the optics, 68 empty bands): 24 s on 4 vCPUs (Intel Xeon).", "Together these used 1.9 vCPU-hours."]}}